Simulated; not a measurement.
{"formula": "AgMg2InTe4", "space_group": "I-42m", "property": "band gap's change with temperature", "method": {"name": "the non-adiabatic theory of Allen, Heine and Cardona, with r²SCAN's electrons and harmonic phonons from displaced atoms in a supercell", "program": "VASP 6.6.1, with our DFT code for the Born charges, the electronic permittivity and the expansion's effect on the gap; UPET 0.3.1 for the learned potentials; phonopy 4.13.0 to test the phonons; and our own scripts for the force constants, the longest polar waves, Fröhlich's estimate and the expansion", "known_error": "In our tests on tetrahedral group IV, III–V and II–VI semiconductors, 12 slopes near 300 K were typically 12% off measurement, mostly too gentle, and 15 zero-point shifts 40% off (most against the values in Miglio et al., arXiv:2011.12765), mostly too large in size, but other crystals may err far more: in LiH the method missed nearly all of the gap's measured fall from 0 to 300 K."}, "notes": ["Each shift, and each change of the cell, is from the static crystal, whose atoms are at rest. A band edge's shift is positive upward in energy. The edges' wave vectors are the ground state's, and a real or warm crystal may order its valleys otherwise. Excitons, spin–orbit coupling and the phonons' anharmonicity are left out.", "The thermal expansion is by the quasi-harmonic approximation to first order, in the learned potential PET-OMAD, on a structure that the potential relaxed and DFT didn't. Its strains are put on the cell that is given, and DFT gives their effect on the gap.", "The phonons were calculated in one supercell, of 64 atoms and with one wave vector for its electrons, and interpolated to a mesh of 16×16×16, with a correction for longer polar waves.", "The interpolation has the atoms' dipoles but not their quadrupoles, which overstates the piezoelectric coupling to sound, and can steepen the gap's fall by a few hundredths of a meV/K.", "With Te, spin–orbit coupling can change an edge and its shift.", "The vibrations are calculated without rVV10, in the cell that was relaxed with it.", "The real gap of some compounds of Ag widens with warming. If this is such a crystal, even the slope's sign may be wrong. After our tests, and with our DFT code, this method gave PbTe +0.03 meV/K in all and −0.08 at a fixed lattice, against a measured +0.3 to +0.5 (quoted in arXiv:1809.02643).", "Fröhlich's binding, αħω, is what the field of the polar phonons alone would give a carrier at its band edge, and is only for comparison. Its mass is the square of the mean of √m over directions and over the edge's bands, a polar phonon's energy from the edge.", "The remaining notes are on the crystal's structure and ground state.", "r²SCAN+rVV10 puts Cu's and Ag's filled d levels too high, so such a compound's gap is typically 0.6 to 1.1 eV too narrow, and can close.", "With spin–orbit coupling a gap in r²SCAN+rVV10 is usually too narrow, so it needn't be nearer the real one than the gap without."], "caution": "Some of these results are doubtful; see the notes after them.", "structure": {"cell": {"a": 6.484, "c": 12.718}, "sites": [["Ag", "2a", 0, 0, 0], ["Mg", "4d", 0, 0.5, 0.25], ["In", "2b", 0, 0, 0.5], ["Te", "8i", 0.2496, 0.2496, 0.1259]], "relaxed_in": "r²SCAN+rVV10", "starting_structure": "a calculated one from the Alexandria database"}, "values": {"slope_at_300_K_meV_per_K": null, "zero_point_shift_meV": null, "shift_at_300_K_meV": null, "change_from_0_to_300_K_meV": null, "band_gap_at_300_K_in_r²SCAN+rVV10_eV": null, "by_vibrations_at_a_fixed_lattice": {"slope_at_300_K_meV_per_K": -0.51, "zero_point_shift_meV": -56, "shift_at_300_K_meV": -179}, "valence_edge_at_a_fixed_lattice": {"at": "Γ", "slope_at_300_K_meV_per_K": 0.22, "zero_point_shift_meV": 30, "shift_at_300_K_meV": 82}, "conduction_edge_at_a_fixed_lattice": {"at": "Γ", "slope_at_300_K_meV_per_K": -0.29, "zero_point_shift_meV": -26, "shift_at_300_K_meV": -98}, "frohlich_coupling": {"hole": 0.79, "electron": 0.36}, "frohlich_binding_meV": {"hole": 21, "electron": 9}, "frohlich_mass_m_e": {"hole": 0.81, "electron": 0.16}, "mean_electronic_permittivity": 6.7, "mean_static_permittivity": 8.9, "mean_polar_phonon_meV": 26, "mean_phonon_meV": 16, "rms_displacement_along_one_axis_pm": {"Mg": {"0 K": 6.4, "300 K": 14.3}, "Ag": {"0 K": 5.4, "300 K": 17.7}, "In": {"0 K": 4.4, "300 K": 13.1}, "Te": {"0 K": 4.4, "300 K": 13.0}}}, "ground_state": {"method": "r²SCAN+rVV10", "program": "our DFT code", "energy_above_hull_meV_per_atom": 9, "band_gap_eV": 1.65, "band_gap_with_spin_orbit_eV": 1.43, "magnetic_order": "none"}, "notes_on_the_results": {"notes": ["The expansion changes the volume by +0.42% at 0 K and +0.62% at 300 K, by which temperature it has changed a by +0.28% and c by +0.07%.", "That would move the gap by −13 meV at 0 K and −21 meV at 300 K, with a slope of −0.067 meV/K.", "A second learned potential, PET-MAD, gives its own expansion, likewise of a structure that it relaxed, which moves the gap by −19 meV at 0 K and −78 meV at 300 K, with a slope of −0.284 meV/K.", "The two potentials differ too much for either to be trusted.", "With that expansion the gap's shifts at 0 and 300 K would be −69 and −201 meV, with a slope of −0.579 meV/K. Those totals are too unsure to be among the values, and the shifts at a fixed lattice aren't those of a real crystal.", "Halving that mesh moves the shifts at 0 and 300 K by 7 and 2 meV, and the slope by 0.03 meV/K.", "In VASP's runs for the vibrations, the gap between the wave vectors of the ground state's edges is 1.67 eV before any shift."]}, "run_times": {"this_property": ["Our DFT code, r²SCAN single point (8 atoms, 75 k-points): 17 s on 4 vCPUs (Intel Xeon).", "Our DFT code, r²SCAN DFPT permittivity and Born charges with their ground state (8 atoms, 75 k-points, 7×7×7 k-mesh for the density and further k-points of its own for the field's response): 47 s on 16 vCPUs (AMD EPYC).", "The learned potential PET-OMAD, relaxation, and quasi-harmonic phonons in supercells (8-atom unit cell): 83 s on 4 vCPUs (Intel Xeon).", "Our DFT code, r²SCAN+rVV10 single point, 7 runs (8 atoms, 147 k-points): 14 to 17 s each on 4 vCPUs (AMD EPYC), summing to 1.8 min.", "Our DFT code, r²SCAN+rVV10 single point with band energies, 8 runs (8 atoms, 32 k-points): from 10 s (bands at 5 k-points) to 20 s (bands at 31 k-points) on 4 vCPUs (AMD EPYC), summing to 2.3 min.", "The learned potential PET-MAD, relaxation, and quasi-harmonic phonons in supercells (8-atom unit cell): 2.9 min on 4 vCPUs (AMD EPYC)."]}}